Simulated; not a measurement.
{"formula": "Fe(H2PO2)3", "space_group": "R-3", "property": "relaxed structure and formation energy", "method": {"name": "r²SCAN+rVV10", "program": "dft", "known_error": "On molecular and organic crystals with hydrogen in our tests, none with a Hubbard U, it put 14 formation energies 0.1 eV per atom below their measured enthalpies, and made volumes 5% too small, on average. Its competing phases and elements may have used any of our builds. Put on one zero, their energies agreed within 0.13 meV per atom in nine of ten, but about one magnetic run in fifty ended in another state."}, "notes": ["The hull is built from a list of measured and predicted phases of these elements, in the same method. Most of those were relaxed by a learned potential and then loosely by DFT, which in a few left the potential's cell as it was.", "In our tests the cohesive energies of 22 transition metals missed by 0.4 eV per atom on average, and a compound carries its elements' errors in proportion.", "The formation energy leaves out zero-point energy, which matters with so much hydrogen.", "A label such as Fe1 counts that element's sites, in the structure's order.", "Our list of phases has no other structure of this formula, so none was compared.", "Without a U, the gap in r²SCAN+rVV10 of a compound with moments on an open d shell can be several times too narrow.", "r²SCAN+rVV10 can choose the wrong magnetic order, or give one to a crystal that really has none."], "values": {"formation_energy_eV_per_atom": -1.205, "energy_above_hull_meV_per_atom": 107, "cohesive_energy_eV_per_atom": 4.12, "band_gap_eV": 2.24, "gap_is_direct": false, "least_direct_gap_eV": 2.25, "density_g_per_cm3": 2.57, "volume_Å3_per_atom": 10.14, "magnetic_order": "ferrimagnetic", "kind_of_order_is_decided_in_this_method": true, "net_moment_μB_per_formula_unit": 0.0, "dimensions_of_bonding": 1, "is_polar": false, "nearest_neighbours_Å": {"H–P": 1.4, "P–O": 1.52, "Fe–O": 2.01}, "neighbours": {"Fe1 and Fe2": "6 O at 2.01 Å [FeO₆ octahedron]", "H1 and H2": "1 P at 1.40 Å", "P": "2 H at 1.40 Å and 2 O at 1.52 Å (O–P–O 116°)", "O1 and O2": "1 P at 1.52 Å and 1 Fe at 2.01 Å (P–O–Fe 132 to 136°)"}, "lowest_mixture_of_other_formulas": [{"formula": "(H3PO4)2·H2O", "space_group": "P2_1/c", "share_of_atoms": 0.713, "formation_energy_eV_per_atom": -1.559, "structure_is_from": "the Materials Project"}, {"formula": "FeP2", "space_group": "Pnnm", "share_of_atoms": 0.15, "formation_energy_eV_per_atom": -0.464, "structure_is_from": "the Materials Project"}, {"formula": "H2O", "space_group": "R-3", "share_of_atoms": 0.113, "formation_energy_eV_per_atom": -1.067, "structure_is_from": "the Materials Project"}, {"formula": "FeP", "space_group": "Pnma", "share_of_atoms": 0.025, "formation_energy_eV_per_atom": -0.48, "structure_is_from": "the Materials Project"}], "energy_above_that_mixture_meV_per_atom": 107}, "measured": ["Measured at an unlisted temperature: a = 11.280 Å and c = 9.638 Å (Kuratieva and Naumov, Acta Crystallographica C, 2005; COD 2014305). The relaxed volume is 8.3% smaller. In the measured cell, the relaxed fractional coordinates put every atom but H within 0.13 Å of its measured place, and every H within 0.21 Å. A measured place of H is often rough, above all where it was found with X-rays, which hardly see H and put it too near the atom that it is bonded to.", "Measured: volume 11.06 Å³/atom (293 K, diffraction)."], "structure": {"cell": {"a": 10.761, "c": 9.707}, "sites": [["Fe", "3a", 0, 0, 0], ["Fe", "3b", 0, 0, 0.5], ["H", "18f", 0, 0.3409, 0.4187], ["H", "18f", 0.0698, 0.5049, 0.9046], ["P", "18f", 0.0129, 0.8057, 0.2461], ["O", "18f", 0.0432, 0.1702, 0.6182], ["O", "18f", 0.0538, 0.1739, 0.8839]], "relaxed_in": "r²SCAN+rVV10", "before_relaxation": {"source": "a measured one from the Crystallography Open Database", "space_group": "R-3", "cell": {"a": 11.28, "c": 9.638}, "sites": [["Fe", "3a", 0, 0, 0], ["Fe", "3b", 0, 0, 0.5], ["H", "18f", 0.0113, 0.3617, 0.4197], ["H", "18f", 0.0753, 0.5147, 0.8937], ["P", "18f", 0.0127, 0.8121, 0.2446], ["O", "18f", 0.032, 0.1596, 0.6178], ["O", "18f", 0.0505, 0.1648, 0.8827]]}}, "notes_on_the_results": {"notes": ["DFT reaches this structure both by itself and after a learned potential has taken the relaxation's first steps. No distortion of lower symmetry was looked for, except any that an order of spins or orbitals brings, so the crystal may be unstable against one.", "Its volume ends 8% smaller than in the measured structure from which it began. The calculation leaves out thermal and zero-point expansion.", "Through its 6 O, each Fe shares corners with 6 P. Through its 2 H and 2 O, P shares corners with 2 Fe.", "The strongest bonds, judged by their lengths, form chains, and the shortest contact between those is H–H at 2.19 Å. Between atoms other than H it is P–O at 3.19 Å.", "The formation energy is relative to ferromagnetic bcc Fe, H₂ molecules, black P (measured enthalpies usually start from red P or else from white P, which lies higher) and O₂ molecules.", "The relaxed crystal is itself among the listed phases, one from the Materials Project, and the Materials Project or the COD lists a sample in its space group.", "Its opposed Fe moments are equal, as in an antiferromagnet, and it counts as ferrimagnetic only because no symmetry relates their sites.", "The band gap is indirect, from the zone-boundary point k = (0, 1, 0.5) to the zone-boundary point k = (0.5, 0.5, 0). Both edges of the gap belong to the spin of the positive moments. The least direct gap within one spin lies at the zone-boundary point k = (0, 1, 0.5). Here k is in the reciprocal axes of the conventional cell."]}, "run_times": {"relaxation_and_ground_state": ["The learned potential PET-OMat, first guess at the structure, which DFT may not use (32 atoms): 11 s on 4 vCPUs (Intel Xeon).", "r²SCAN+rVV10 single point, 11 runs (spin-polarised): from 7 s (32 atoms, 3×3×3 k-mesh) to 22 s (128 atoms, 6 k-points, light settings) on 16 vCPUs (AMD EPYC), summing to 2.0 min.", "r²SCAN+rVV10 single point, 2 runs (32 atoms, light settings): 8 s (3×3×3 k-mesh) and 12 s (20 k-points, spin-polarised) on 4 vCPUs (AMD EPYC).", "r²SCAN+rVV10 relaxation, 6 runs (spin-polarised): from 12 s (32 atoms, 54 k-points, 2 steps) to 69 s (64 atoms, 72 k-points, 2 steps) on 16 vCPUs (AMD EPYC), summing to 2.5 min.", "r²SCAN+rVV10 single point with band energies, 2 runs (32 atoms, 144 k-points, spin-polarised): 14 s (bands at 19 k-points) and 22 s (bands at 33 k-points) on 16 vCPUs (AMD EPYC).", "Together these used 83 vCPU-minutes."]}}